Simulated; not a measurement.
{"formula": "Sr2NiPt3Sb4", "space_group": "P-4m2", "property": "relaxed structure and formation energy", "method": {"name": "r²SCAN", "program": "our DFT code", "known_error": "On compounds other than oxides and halides in our tests, it missed measured formation enthalpies by 0.06 eV per atom and volumes by 1.6% on average. Its competing phases and elements may have used any of our builds. Put on one zero, their energies agreed within 0.13 meV per atom in nine of ten, but about one magnetic run in fifty ended in another state."}, "notes": ["A learned potential took the relaxation's first steps, and DFT finished it. No distortion of lower symmetry was looked for, except any that an order of spins or orbitals brings, so the crystal may be unstable against one.", "The values with spin–orbit coupling rest on a further run, with no atom moved. All the others leave it out. In our tests on six compounds, our DFT code and VASP differed by 0.01 eV per atom on average in the coupling's effect on the formation energy.", "The hull is built from a list of measured and predicted phases of these elements, in the same method. Most of those were relaxed by a learned potential and then loosely by DFT, which in a few left the potential's cell as it was.", "In our tests the cohesive energies of 22 transition metals missed by 0.4 eV per atom on average, and a compound carries its elements' errors in proportion.", "The states at the Fermi level are averaged over about 0.1 eV.", "A label such as Pt1 counts that element's sites, in the structure's order.", "Our list of phases has no other structure of this formula, so none was compared."], "structure": {"cell": {"a": 4.637, "c": 10.643}, "sites": [["Sr", "2g", 0, 0.5, 0.2386], ["Ni", "1a", 0, 0, 0], ["Pt", "1b", 0.5, 0.5, 0], ["Pt", "2g", 0, 0.5, 0.6286], ["Sb", "1c", 0.5, 0.5, 0.5], ["Sb", "1d", 0, 0, 0.5], ["Sb", "2g", 0, 0.5, 0.8782]], "relaxed_in": "r²SCAN", "before_relaxation": {"source": "a calculated one from the Alexandria database", "space_group": "P-4m2", "cell": {"a": 4.679, "c": 10.707}, "sites": [["Sr", "2g", 0, 0.5, 0.2378], ["Ni", "1a", 0, 0, 0], ["Pt", "1b", 0.5, 0.5, 0], ["Pt", "2g", 0, 0.5, 0.6301], ["Sb", "1c", 0.5, 0.5, 0.5], ["Sb", "1d", 0, 0, 0.5], ["Sb", "2g", 0, 0.5, 0.8785]]}}, "values": {"formation_energy_eV_per_atom": -0.773, "energy_above_hull_meV_per_atom": 42, "cohesive_energy_eV_per_atom": 4.32, "band_gap_eV": 0.0, "states_at_fermi_level_per_eV_per_atom": 0.55, "unenhanced_sommerfeld_coefficient_mJ_per_K2_per_mol_of_atoms": 1.29, "density_g_per_cm3": 9.48, "volume_Å3_per_atom": 22.88, "magnetic_order": "none", "formation_energy_with_spin_orbit_eV_per_atom": -0.751, "band_gap_with_spin_orbit_eV": 0.0, "states_at_fermi_level_with_spin_orbit_per_eV_per_atom": 0.55, "dimensions_of_bonding": 3, "is_polar": false, "nearest_neighbours_Å": {"Ni–Sb": 2.66, "Pt–Sb": 2.66, "Sr–Ni": 3.44}, "neighbours": {"Sr": "2 Ni at 3.44 Å, 6 Pt (2 at 3.44 and 4 at 3.57 Å) and 8 Sb (4 at 3.51 and 4 at 3.62 Å) [1 more Sb at 3.84 Å]", "Ni": "4 Sb at 2.66 Å, 4 Pt at 3.28 Å and 4 Sr at 3.44 Å", "Pt1": "4 Sb at 2.66 Å, 4 Ni at 3.28 Å and 4 Sr at 3.44 Å", "Pt2": "5 Sb (1 at 2.66 and 4 at 2.69 Å) and 4 Sr at 3.57 Å", "Sb1 and Sb2": "4 Pt at 2.69 Å, 4 Sb at 3.28 Å and 4 Sr at 3.62 Å [distorted cuboctahedron]", "Sb3": "2 Ni at 2.66 Å, 3 Pt at 2.66 Å and 4 Sr at 3.51 Å [1 more Sr at 3.84 Å]"}, "lowest_mixture_of_other_formulas": [{"formula": "SrPtSb", "space_group": "I4_1md", "share_of_atoms": 0.5, "formation_energy_eV_per_atom": -1.09, "structure_is_from": "Alexandria"}, {"formula": "SrPt4Sb6", "space_group": "C2/c", "share_of_atoms": 0.367, "formation_energy_eV_per_atom": -0.691, "structure_is_by_analogy": true}, {"formula": "NiSb", "space_group": "P6_3/mmc", "share_of_atoms": 0.067, "formation_energy_eV_per_atom": -0.255, "structure_is_from": "the Materials Project"}, {"formula": "Ni", "share_of_atoms": 0.067}], "energy_above_that_mixture_meV_per_atom": 42}, "notes_on_the_results": {"notes": ["The formation energy is relative to fcc Sr (ferromagnetic in r²SCAN, unlike the real metal; the moments lower that metal by about 8 meV per Sr atom), ferromagnetic fcc Ni, fcc Pt and rhombohedral Sb.", "No lower state came from starting with parallel or opposed spins."]}, "run_times": {"relaxation_and_ground_state": ["The learned potential PET-OMat, first guess at the structure, which DFT may not use (10 atoms): 7 s on 4 vCPUs (Intel Xeon).", "Our DFT code, r²SCAN single point, 6 runs (10 atoms): from 8 s (144 k-points, light settings) to 21 s (144 k-points, spin-polarised, light settings) on 4 vCPUs (AMD EPYC), summing to 97 s.", "Our DFT code, r²SCAN single point, 3 runs (20 atoms, 72 k-points, spin-polarised, light settings): 16 to 21 s each on 16 vCPUs (AMD EPYC), summing to 56 s.", "Our DFT code, r²SCAN relaxation (10 atoms, 192 k-points, 4 steps): 12 s on 16 vCPUs (AMD EPYC).", "Our DFT code, r²SCAN single point with band energies (10 atoms, 196 k-points, bands at 121 k-points): 17 s on 16 vCPUs (AMD EPYC).", "Our DFT code, r²SCAN single point with density of states (10 atoms, 147 k-points, 1,176-point k-mesh for the density of states): 14 s on 16 vCPUs (AMD EPYC).", "Our DFT code, r²SCAN+SOC single point with density of states (10 atoms, 147 k-points, 1,176-point k-mesh for the density of states): 42 s on 16 vCPUs (AMD EPYC).", "Together these used 45 vCPU-minutes."]}}